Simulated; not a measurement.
{"formula": "ScV6Ge6", "space_group": "P6/mmm", "property": "Bader charges", "method": {"name": "r²SCAN, with Bader's analysis of the density", "program": "our DFT code", "known_error": "In our tests on over 100 crystals, our DFT code's and VASP's mean charges of an element differed by 0.01 e in the median, and by about 0.3 e at most, in perchlorates, where our DFT code's match a calculation with all the electrons."}, "notes": ["Sites are numbered by element in the order of the structure's list, and are given only where an element's atoms differ by 0.05 e or more.", "A Bader charge is not an oxidation state: in a salt it's usually smaller, and in an alloy it also counts how the atoms share the space.", "Our own script averages the atoms' charges, and gives any maximum of the density on a bond between two like atoms of a non-metal or metalloid to those atoms.", "Electrons between the atoms, as in an electride, count as an atom's unless the density has a maximum there."], "values": {"mean_charges_e": {"Sc": 1.53, "V": 0.69, "Ge": -0.94}, "charges_of_unlike_sites_e": {"Ge1": -1.23, "Ge2": -0.67, "Ge3": -0.93}, "mean_basin_volumes_Å3": {"Sc": 11.1, "V": 11.1, "Ge": 19.5}}, "structure": {"cell": {"a": 5.167, "c": 8.423}, "sites": [["Sc", "1a", 0, 0, 0], ["V", "6i", 0.5, 0, 0.2501], ["Ge", "2c", "1/3", "2/3", 0], ["Ge", "2d", "1/3", "2/3", 0.5], ["Ge", "2e", 0, 0, 0.3271]], "relaxed_in": "r²SCAN", "starting_structure": "a calculated one, made by putting other elements into a structure from the Materials Project or the Crystallography Open Database and relaxing it with the learned potential PET-OMat"}, "ground_state": {"method": "r²SCAN", "program": "our DFT code", "energy_above_hull_meV_per_atom": 1, "magnetic_order": "none"}, "run_times": {"this_property": ["Our DFT code, r²SCAN single point with Bader charges (13 atoms, 600 k-points): 33 s on 4 vCPUs (AMD EPYC)."]}}